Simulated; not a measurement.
{"series": "A molecule breaks one of a surface atom's bonds (the etchant: HF; the proton's relay: none; the surface: amorphous SiO₂ with 4.1 OH per nm²; the site: 1; the atom's end groups at first: Cl; the kind of bond: one to the solid; the earlier steps' gas: HCl)", "what_changes": "the number of earlier steps on that atom", "about": "These values are gathered from the members' own records, and the series may have further members that aren't given here. A pair of members is compared in the methods that have both. The methods disagree on it if two put it in opposite orders, each by more than any stated margin, and it's otherwise too close to tell if one is within that margin. Signs are counted likewise. A percentage is null where the mean size is within the margin. Agreement between methods doesn't show that they're right.", "quantities": [{"quantity": "the barrier from the lowest earlier minimum on the surface to the saddle, in eV", "methods_and_checks": ["Plane-wave PAW DFT on slabs in VASP 6.6.1, with no zero-point terms. A learned potential proposed the structures, r²SCAN+rVV10 converged them, and any other method is a single point on those. Where 17 saddles from the same search were set against experiments, mostly for small molecules on silicon and metals, r²SCAN+rVV10's energy from the gas was off by 0.38 eV on average (70% of their mean size), and too low in 16. Against seven measured activation energies of eliminations from silanes, halodisilanes and germanes in the gas, r²SCAN+rVV10 with zero-point terms was off by 0.18 eV on average (8%), and missed our mark on the changes between like reactions (0.28 eV off, or about 100% of their mean size). On those molecules ωB97M-V (7%) and CCSD(T) (5%) met our marks. The highest step of one atom's removal didn't predict the measured activation energies of eight whole etches of Si and SiO₂, and missed our mark. Three of those, all by halogens or their atoms, had a stage for which no path to a stable product was found, and the other five were off by 0.8 eV on average (about 80%). These checks, and any counts of repeated searches, are from calculations in our DFT code, another code. The quickest 26 of 28 steps that were searched afresh in both codes had the same sort of outcome, though in one a search found only a part of the path. Their r²SCAN+rVV10 barriers and other energies differed by a mean 0.018 eV (under 2%), and by at most 0.05 eV but for two reaction energies (0.13 and 0.28 eV), whose searches probably found different products. The other 2 weren't compared. RPBE has no dispersion term, so can put a state that dispersion binds, as it does a large adsorbed molecule, far too high. The methods' agreement is therefore also counted without it. A value “on a cluster” is a hybrid's on the slab, corrected to the named method on a cluster that is cut from it, and so isn't independent of that hybrid's."], "members": [{"member": "0, (*O)₃SiCl, bond to *O (a back bond)", "note": "Its own record lists a doubt.", "r²SCAN+rVV10": 1.31, "CCSD(T) on a cluster": 1.58, "HSE06-D3(BJ)": 1.43, "rev-vdW-DF2": 1.29, "RPBE": 1.46, "ωB97M-V on a cluster": 1.45}, {"member": "1, (*O)₂SiCl₂, bond to *O (a back bond)", "note": "Its own record lists a doubt.", "r²SCAN+rVV10": 1.43, "CCSD(T) on a cluster": 1.66, "HSE06-D3(BJ)": 1.52, "rev-vdW-DF2": 1.34, "RPBE": 1.52, "ωB97M-V on a cluster": 1.53}, {"member": "2, (*O)SiCl₃, bond to *O (a back bond)", "note": "Its own record lists a doubt.", "r²SCAN+rVV10": 1.35, "CCSD(T) on a cluster": 1.62, "HSE06-D3(BJ)": 1.49, "rev-vdW-DF2": 1.32, "RPBE": 1.61, "ωB97M-V on a cluster": 1.5}], "agreement": {"margin": 0.03, "all methods but CCSD(T) on a cluster and RPBE and ωB97M-V on a cluster": {"on_each_member's_sign": {"agree": 3, "disagree": 0}, "on_each_pair's_order": {"agree": 1, "disagree": 0, "too_close_to_tell": 2}}, "all methods": {"on_each_member's_sign": {"agree": 3, "disagree": 0}, "on_each_pair's_order": {"agree": 1, "disagree": 1, "too_close_to_tell": 1}}, "HSE06-D3(BJ) against r²SCAN+rVV10": {"on_each_member's_sign": {"agree": 3, "disagree": 0}, "on_each_pair's_order": {"agree": 2, "disagree": 0, "too_close_to_tell": 1}, "mean_difference": 0.117, "mean_absolute_difference_as_percent_of_the_mean_size": 8.6, "mean_absolute_difference_in_changes_between_members_as_percent_of_their_mean_size": 41.7}, "rev-vdW-DF2 against r²SCAN+rVV10": {"on_each_member's_sign": {"agree": 3, "disagree": 0}, "on_each_pair's_order": {"agree": 1, "disagree": 0, "too_close_to_tell": 2}, "mean_difference": -0.0467, "mean_absolute_difference_as_percent_of_the_mean_size": 3.4, "mean_absolute_difference_in_changes_between_members_as_percent_of_their_mean_size": 58.3}, "CCSD(T) on a cluster against r²SCAN+rVV10": {"on_each_member's_sign": {"agree": 3, "disagree": 0}, "on_each_pair's_order": {"agree": 3, "disagree": 0}, "mean_difference": 0.257, "mean_absolute_difference_as_percent_of_the_mean_size": 18.8, "mean_absolute_difference_in_changes_between_members_as_percent_of_their_mean_size": 33.3}, "RPBE against r²SCAN+rVV10": {"on_each_member's_sign": {"agree": 3, "disagree": 0}, "on_each_pair's_order": {"agree": 2, "disagree": 1}, "mean_difference": 0.167, "mean_absolute_difference_as_percent_of_the_mean_size": 12.2, "mean_absolute_difference_in_changes_between_members_as_percent_of_their_mean_size": 141.7}, "ωB97M-V on a cluster against r²SCAN+rVV10": {"on_each_member's_sign": {"agree": 3, "disagree": 0}, "on_each_pair's_order": {"agree": 2, "disagree": 0, "too_close_to_tell": 1}, "mean_difference": 0.13, "mean_absolute_difference_as_percent_of_the_mean_size": 9.5, "mean_absolute_difference_in_changes_between_members_as_percent_of_their_mean_size": 41.7}}}, {"quantity": "the largest rise on the whole way from the reactants to the products, any desorption included, in eV", "methods_and_checks": ["Plane-wave PAW DFT on slabs in VASP 6.6.1, with no zero-point terms. A learned potential proposed the structures, r²SCAN+rVV10 converged them, and any other method is a single point on those. Where 17 saddles from the same search were set against experiments, mostly for small molecules on silicon and metals, r²SCAN+rVV10's energy from the gas was off by 0.38 eV on average (70% of their mean size), and too low in 16. Against seven measured activation energies of eliminations from silanes, halodisilanes and germanes in the gas, r²SCAN+rVV10 with zero-point terms was off by 0.18 eV on average (8%), and missed our mark on the changes between like reactions (0.28 eV off, or about 100% of their mean size). On those molecules ωB97M-V (7%) and CCSD(T) (5%) met our marks. The highest step of one atom's removal didn't predict the measured activation energies of eight whole etches of Si and SiO₂, and missed our mark. Three of those, all by halogens or their atoms, had a stage for which no path to a stable product was found, and the other five were off by 0.8 eV on average (about 80%). These checks, and any counts of repeated searches, are from calculations in our DFT code, another code. The quickest 26 of 28 steps that were searched afresh in both codes had the same sort of outcome, though in one a search found only a part of the path. Their r²SCAN+rVV10 barriers and other energies differed by a mean 0.018 eV (under 2%), and by at most 0.05 eV but for two reaction energies (0.13 and 0.28 eV), whose searches probably found different products. The other 2 weren't compared. RPBE has no dispersion term, so can put a state that dispersion binds, as it does a large adsorbed molecule, far too high. The methods' agreement is therefore also counted without it. A value “on a cluster” is a hybrid's on the slab, corrected to the named method on a cluster that is cut from it, and so isn't independent of that hybrid's."], "members": [{"member": "0, (*O)₃SiCl, bond to *O (a back bond)", "note": "Its own record lists a doubt.", "r²SCAN+rVV10": 1.31, "CCSD(T) on a cluster": 1.58, "HSE06-D3(BJ)": 1.43, "rev-vdW-DF2": 1.29, "RPBE": 1.46, "ωB97M-V on a cluster": 1.45}, {"member": "1, (*O)₂SiCl₂, bond to *O (a back bond)", "note": "Its own record lists a doubt.", "r²SCAN+rVV10": 1.43, "CCSD(T) on a cluster": 1.66, "HSE06-D3(BJ)": 1.52, "rev-vdW-DF2": 1.34, "RPBE": 1.52, "ωB97M-V on a cluster": 1.53}, {"member": "2, (*O)SiCl₃, bond to *O (a back bond)", "note": "Its own record lists a doubt.", "r²SCAN+rVV10": 1.35, "CCSD(T) on a cluster": 1.62, "HSE06-D3(BJ)": 1.49, "rev-vdW-DF2": 1.32, "RPBE": 1.61, "ωB97M-V on a cluster": 1.5}], "agreement": {"margin": 0.03, "all methods but CCSD(T) on a cluster and RPBE and ωB97M-V on a cluster": {"on_each_member's_sign": {"agree": 3, "disagree": 0}, "on_each_pair's_order": {"agree": 1, "disagree": 0, "too_close_to_tell": 2}}, "all methods": {"on_each_member's_sign": {"agree": 3, "disagree": 0}, "on_each_pair's_order": {"agree": 1, "disagree": 1, "too_close_to_tell": 1}}, "HSE06-D3(BJ) against r²SCAN+rVV10": {"on_each_member's_sign": {"agree": 3, "disagree": 0}, "on_each_pair's_order": {"agree": 2, "disagree": 0, "too_close_to_tell": 1}, "mean_difference": 0.117, "mean_absolute_difference_as_percent_of_the_mean_size": 8.6, "mean_absolute_difference_in_changes_between_members_as_percent_of_their_mean_size": 41.7}, "rev-vdW-DF2 against r²SCAN+rVV10": {"on_each_member's_sign": {"agree": 3, "disagree": 0}, "on_each_pair's_order": {"agree": 1, "disagree": 0, "too_close_to_tell": 2}, "mean_difference": -0.0467, "mean_absolute_difference_as_percent_of_the_mean_size": 3.4, "mean_absolute_difference_in_changes_between_members_as_percent_of_their_mean_size": 58.3}, "CCSD(T) on a cluster against r²SCAN+rVV10": {"on_each_member's_sign": {"agree": 3, "disagree": 0}, "on_each_pair's_order": {"agree": 3, "disagree": 0}, "mean_difference": 0.257, "mean_absolute_difference_as_percent_of_the_mean_size": 18.8, "mean_absolute_difference_in_changes_between_members_as_percent_of_their_mean_size": 33.3}, "RPBE against r²SCAN+rVV10": {"on_each_member's_sign": {"agree": 3, "disagree": 0}, "on_each_pair's_order": {"agree": 2, "disagree": 1}, "mean_difference": 0.167, "mean_absolute_difference_as_percent_of_the_mean_size": 12.2, "mean_absolute_difference_in_changes_between_members_as_percent_of_their_mean_size": 141.7}, "ωB97M-V on a cluster against r²SCAN+rVV10": {"on_each_member's_sign": {"agree": 3, "disagree": 0}, "on_each_pair's_order": {"agree": 2, "disagree": 0, "too_close_to_tell": 1}, "mean_difference": 0.13, "mean_absolute_difference_as_percent_of_the_mean_size": 9.5, "mean_absolute_difference_in_changes_between_members_as_percent_of_their_mean_size": 41.7}}}, {"quantity": "the saddle's energy from the gas, in eV", "methods_and_checks": ["Plane-wave PAW DFT on slabs in VASP 6.6.1, with no zero-point terms. A learned potential proposed the structures, r²SCAN+rVV10 converged them, and any other method is a single point on those. Where 17 saddles from the same search were set against experiments, mostly for small molecules on silicon and metals, r²SCAN+rVV10's energy from the gas was off by 0.38 eV on average (70% of their mean size), and too low in 16. Against seven measured activation energies of eliminations from silanes, halodisilanes and germanes in the gas, r²SCAN+rVV10 with zero-point terms was off by 0.18 eV on average (8%), and missed our mark on the changes between like reactions (0.28 eV off, or about 100% of their mean size). On those molecules ωB97M-V (7%) and CCSD(T) (5%) met our marks. The highest step of one atom's removal didn't predict the measured activation energies of eight whole etches of Si and SiO₂, and missed our mark. Three of those, all by halogens or their atoms, had a stage for which no path to a stable product was found, and the other five were off by 0.8 eV on average (about 80%). These checks, and any counts of repeated searches, are from calculations in our DFT code, another code. The quickest 26 of 28 steps that were searched afresh in both codes had the same sort of outcome, though in one a search found only a part of the path. Their r²SCAN+rVV10 barriers and other energies differed by a mean 0.018 eV (under 2%), and by at most 0.05 eV but for two reaction energies (0.13 and 0.28 eV), whose searches probably found different products. The other 2 weren't compared. RPBE has no dispersion term, so can put a state that dispersion binds, as it does a large adsorbed molecule, far too high. The methods' agreement is therefore also counted without it. A value “on a cluster” is a hybrid's on the slab, corrected to the named method on a cluster that is cut from it, and so isn't independent of that hybrid's."], "members": [{"member": "0, (*O)₃SiCl, bond to *O (a back bond)", "note": "Its own record lists a doubt.", "r²SCAN+rVV10": 0.64, "CCSD(T) on a cluster": 0.96, "HSE06-D3(BJ)": 0.81, "rev-vdW-DF2": 0.65, "RPBE": 1.11, "ωB97M-V on a cluster": 0.82}, {"member": "1, (*O)₂SiCl₂, bond to *O (a back bond)", "note": "Its own record lists a doubt.", "r²SCAN+rVV10": 0.73, "CCSD(T) on a cluster": 1.04, "HSE06-D3(BJ)": 0.9, "rev-vdW-DF2": 0.7, "RPBE": 1.23, "ωB97M-V on a cluster": 0.9}, {"member": "2, (*O)SiCl₃, bond to *O (a back bond)", "note": "Its own record lists a doubt.", "r²SCAN+rVV10": 0.7, "CCSD(T) on a cluster": 1.02, "HSE06-D3(BJ)": 0.89, "rev-vdW-DF2": 0.73, "RPBE": 1.31, "ωB97M-V on a cluster": 0.89}], "agreement": {"margin": 0.03, "all methods but CCSD(T) on a cluster and RPBE and ωB97M-V on a cluster": {"on_each_member's_sign": {"agree": 3, "disagree": 0}, "on_each_pair's_order": {"agree": 2, "disagree": 0, "too_close_to_tell": 1}}, "all methods": {"on_each_member's_sign": {"agree": 3, "disagree": 0}, "on_each_pair's_order": {"agree": 2, "disagree": 0, "too_close_to_tell": 1}}, "HSE06-D3(BJ) against r²SCAN+rVV10": {"on_each_member's_sign": {"agree": 3, "disagree": 0}, "on_each_pair's_order": {"agree": 2, "disagree": 0, "too_close_to_tell": 1}, "mean_difference": 0.177, "mean_absolute_difference_as_percent_of_the_mean_size": 25.6, "mean_absolute_difference_in_changes_between_members_as_percent_of_their_mean_size": 22.2}, "rev-vdW-DF2 against r²SCAN+rVV10": {"on_each_member's_sign": {"agree": 3, "disagree": 0}, "on_each_pair's_order": {"agree": 2, "disagree": 0, "too_close_to_tell": 1}, "mean_difference": 0.00333, "mean_absolute_difference_as_percent_of_the_mean_size": 3.4, "mean_absolute_difference_in_changes_between_members_as_percent_of_their_mean_size": 66.7}, "CCSD(T) on a cluster against r²SCAN+rVV10": {"on_each_member's_sign": {"agree": 3, "disagree": 0}, "on_each_pair's_order": {"agree": 2, "disagree": 0, "too_close_to_tell": 1}, "mean_difference": 0.317, "mean_absolute_difference_as_percent_of_the_mean_size": 45.9, "mean_absolute_difference_in_changes_between_members_as_percent_of_their_mean_size": 11.1}, "RPBE against r²SCAN+rVV10": {"on_each_member's_sign": {"agree": 3, "disagree": 0}, "on_each_pair's_order": {"agree": 2, "disagree": 0, "too_close_to_tell": 1}, "mean_difference": 0.527, "mean_absolute_difference_as_percent_of_the_mean_size": 76.3, "mean_absolute_difference_in_changes_between_members_as_percent_of_their_mean_size": 155.6}, "ωB97M-V on a cluster against r²SCAN+rVV10": {"on_each_member's_sign": {"agree": 3, "disagree": 0}, "on_each_pair's_order": {"agree": 2, "disagree": 0, "too_close_to_tell": 1}, "mean_difference": 0.18, "mean_absolute_difference_as_percent_of_the_mean_size": 26.1, "mean_absolute_difference_in_changes_between_members_as_percent_of_their_mean_size": 22.2}}}, {"quantity": "the adsorption energy, in eV", "methods_and_checks": ["Plane-wave PAW DFT on slabs in VASP 6.6.1, with no zero-point terms. A learned potential proposed the structures, r²SCAN+rVV10 converged them, and any other method is a single point on those. Where 17 saddles from the same search were set against experiments, mostly for small molecules on silicon and metals, r²SCAN+rVV10's energy from the gas was off by 0.38 eV on average (70% of their mean size), and too low in 16. Against seven measured activation energies of eliminations from silanes, halodisilanes and germanes in the gas, r²SCAN+rVV10 with zero-point terms was off by 0.18 eV on average (8%), and missed our mark on the changes between like reactions (0.28 eV off, or about 100% of their mean size). On those molecules ωB97M-V (7%) and CCSD(T) (5%) met our marks. The highest step of one atom's removal didn't predict the measured activation energies of eight whole etches of Si and SiO₂, and missed our mark. Three of those, all by halogens or their atoms, had a stage for which no path to a stable product was found, and the other five were off by 0.8 eV on average (about 80%). These checks, and any counts of repeated searches, are from calculations in our DFT code, another code. The quickest 26 of 28 steps that were searched afresh in both codes had the same sort of outcome, though in one a search found only a part of the path. Their r²SCAN+rVV10 barriers and other energies differed by a mean 0.018 eV (under 2%), and by at most 0.05 eV but for two reaction energies (0.13 and 0.28 eV), whose searches probably found different products. The other 2 weren't compared. RPBE has no dispersion term, so can put a state that dispersion binds, as it does a large adsorbed molecule, far too high. The methods' agreement is therefore also counted without it. A value “on a cluster” is a hybrid's on the slab, corrected to the named method on a cluster that is cut from it, and so isn't independent of that hybrid's."], "members": [{"member": "0, (*O)₃SiCl, bond to *O (a back bond)", "note": "Its own record lists a doubt.", "r²SCAN+rVV10": -0.68, "CCSD(T) on a cluster": -0.62, "HSE06-D3(BJ)": -0.63, "rev-vdW-DF2": -0.64, "RPBE": -0.35, "ωB97M-V on a cluster": -0.63}, {"member": "1, (*O)₂SiCl₂, bond to *O (a back bond)", "note": "Its own record lists a doubt.", "r²SCAN+rVV10": -0.7, "CCSD(T) on a cluster": -0.62, "HSE06-D3(BJ)": -0.63, "rev-vdW-DF2": -0.64, "RPBE": -0.3, "ωB97M-V on a cluster": -0.63}, {"member": "2, (*O)SiCl₃, bond to *O (a back bond)", "note": "Its own record lists a doubt.", "r²SCAN+rVV10": -0.64, "CCSD(T) on a cluster": -0.6, "HSE06-D3(BJ)": -0.61, "rev-vdW-DF2": -0.59, "RPBE": -0.3, "ωB97M-V on a cluster": -0.61}], "agreement": {"margin": 0.03, "all methods but CCSD(T) on a cluster and RPBE and ωB97M-V on a cluster": {"on_each_member's_sign": {"agree": 3, "disagree": 0}, "on_each_pair's_order": {"agree": 0, "disagree": 0, "too_close_to_tell": 3}}, "all methods": {"on_each_member's_sign": {"agree": 3, "disagree": 0}, "on_each_pair's_order": {"agree": 0, "disagree": 0, "too_close_to_tell": 3}}, "HSE06-D3(BJ) against r²SCAN+rVV10": {"on_each_member's_sign": {"agree": 3, "disagree": 0}, "on_each_pair's_order": {"agree": 0, "disagree": 0, "too_close_to_tell": 3}, "mean_difference": 0.05, "mean_absolute_difference_as_percent_of_the_mean_size": 7.4, "mean_absolute_difference_in_changes_between_members_as_percent_of_their_mean_size": 66.7}, "rev-vdW-DF2 against r²SCAN+rVV10": {"on_each_member's_sign": {"agree": 3, "disagree": 0}, "on_each_pair's_order": {"agree": 2, "disagree": 0, "too_close_to_tell": 1}, "mean_difference": 0.05, "mean_absolute_difference_as_percent_of_the_mean_size": 7.4, "mean_absolute_difference_in_changes_between_members_as_percent_of_their_mean_size": 33.3}, "CCSD(T) on a cluster against r²SCAN+rVV10": {"on_each_member's_sign": {"agree": 3, "disagree": 0}, "on_each_pair's_order": {"agree": 0, "disagree": 0, "too_close_to_tell": 3}, "mean_difference": 0.06, "mean_absolute_difference_as_percent_of_the_mean_size": 8.9, "mean_absolute_difference_in_changes_between_members_as_percent_of_their_mean_size": 66.7}, "RPBE against r²SCAN+rVV10": {"on_each_member's_sign": {"agree": 3, "disagree": 0}, "on_each_pair's_order": {"agree": 1, "disagree": 0, "too_close_to_tell": 2}, "mean_difference": 0.357, "mean_absolute_difference_as_percent_of_the_mean_size": 53.0, "mean_absolute_difference_in_changes_between_members_as_percent_of_their_mean_size": 116.7}, "ωB97M-V on a cluster against r²SCAN+rVV10": {"on_each_member's_sign": {"agree": 3, "disagree": 0}, "on_each_pair's_order": {"agree": 0, "disagree": 0, "too_close_to_tell": 3}, "mean_difference": 0.05, "mean_absolute_difference_as_percent_of_the_mean_size": 7.4, "mean_absolute_difference_in_changes_between_members_as_percent_of_their_mean_size": 66.7}}}, {"quantity": "the reaction energy, in eV", "methods_and_checks": ["Plane-wave PAW DFT on slabs in VASP 6.6.1, with no zero-point terms. A learned potential proposed the structures, r²SCAN+rVV10 converged them, and any other method is a single point on those. Where 17 saddles from the same search were set against experiments, mostly for small molecules on silicon and metals, r²SCAN+rVV10's energy from the gas was off by 0.38 eV on average (70% of their mean size), and too low in 16. Against seven measured activation energies of eliminations from silanes, halodisilanes and germanes in the gas, r²SCAN+rVV10 with zero-point terms was off by 0.18 eV on average (8%), and missed our mark on the changes between like reactions (0.28 eV off, or about 100% of their mean size). On those molecules ωB97M-V (7%) and CCSD(T) (5%) met our marks. The highest step of one atom's removal didn't predict the measured activation energies of eight whole etches of Si and SiO₂, and missed our mark. Three of those, all by halogens or their atoms, had a stage for which no path to a stable product was found, and the other five were off by 0.8 eV on average (about 80%). These checks, and any counts of repeated searches, are from calculations in our DFT code, another code. The quickest 26 of 28 steps that were searched afresh in both codes had the same sort of outcome, though in one a search found only a part of the path. Their r²SCAN+rVV10 barriers and other energies differed by a mean 0.018 eV (under 2%), and by at most 0.05 eV but for two reaction energies (0.13 and 0.28 eV), whose searches probably found different products. The other 2 weren't compared. RPBE has no dispersion term, so can put a state that dispersion binds, as it does a large adsorbed molecule, far too high. The methods' agreement is therefore also counted without it. A value “on a cluster” is a hybrid's on the slab, corrected to the named method on a cluster that is cut from it, and so isn't independent of that hybrid's."], "members": [{"member": "0, (*O)₃SiCl, bond to *O (a back bond)", "note": "Its own record lists a doubt. It's to the lowest product found. The path's own is -1.29 eV in r²SCAN+rVV10.", "r²SCAN+rVV10": -1.67, "HSE06-D3(BJ)": -1.61, "rev-vdW-DF2": -1.6, "RPBE": -1.72}, {"member": "1, (*O)₂SiCl₂, bond to *O (a back bond)", "note": "Its own record lists a doubt.", "r²SCAN+rVV10": -0.75, "CCSD(T) on a cluster": -0.6, "HSE06-D3(BJ)": -0.61, "rev-vdW-DF2": -0.69, "RPBE": -0.58, "ωB97M-V on a cluster": -0.65}, {"member": "2, (*O)SiCl₃, bond to *O (a back bond)", "note": "Its own record lists a doubt. It's to the lowest product found. The path's own is -0.10 eV in r²SCAN+rVV10.", "r²SCAN+rVV10": -0.29, "HSE06-D3(BJ)": -0.14, "rev-vdW-DF2": -0.26, "RPBE": -0.6}], "agreement": {"margin": 0.03, "all methods but RPBE and CCSD(T) on a cluster and ωB97M-V on a cluster": {"on_each_member's_sign": {"agree": 3, "disagree": 0}, "on_each_pair's_order": {"agree": 3, "disagree": 0}}, "all methods": {"on_each_member's_sign": {"agree": 3, "disagree": 0}, "on_each_pair's_order": {"agree": 2, "disagree": 0, "too_close_to_tell": 1}}, "HSE06-D3(BJ) against r²SCAN+rVV10": {"on_each_member's_sign": {"agree": 3, "disagree": 0}, "on_each_pair's_order": {"agree": 3, "disagree": 0}, "mean_difference": 0.117, "mean_absolute_difference_as_percent_of_the_mean_size": 12.9, "mean_absolute_difference_in_changes_between_members_as_percent_of_their_mean_size": 6.5}, "rev-vdW-DF2 against r²SCAN+rVV10": {"on_each_member's_sign": {"agree": 3, "disagree": 0}, "on_each_pair's_order": {"agree": 3, "disagree": 0}, "mean_difference": 0.0533, "mean_absolute_difference_as_percent_of_the_mean_size": 5.9, "mean_absolute_difference_in_changes_between_members_as_percent_of_their_mean_size": 2.9}, "RPBE against r²SCAN+rVV10": {"on_each_member's_sign": {"agree": 3, "disagree": 0}, "on_each_pair's_order": {"agree": 2, "disagree": 0, "too_close_to_tell": 1}, "mean_difference": -0.0633, "mean_absolute_difference_as_percent_of_the_mean_size": 19.6, "mean_absolute_difference_in_changes_between_members_as_percent_of_their_mean_size": 34.8}}}]}